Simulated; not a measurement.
{"series": "Loss of X from TeClX as a radical, in the gas", "what_changes": "the ligand X", "about": "These values are gathered from the members' own records, and the series may have further members that aren't given here. A pair of members is compared in the methods that have both. The methods disagree on it if two put it in opposite orders, each by more than any stated margin, and it's otherwise too close to tell if one is within that margin. Signs are counted likewise. A percentage is null where the mean size is within the margin. Agreement between methods doesn't show that they're right.", "quantities": [{"quantity": "the reaction's enthalpy at 298 K, in kJ/mol", "methods_and_checks": ["Single points, in Gaussian bases, on PBE0-D3(BJ) structures, with shared vibrational and spin–orbit terms. CCSD(T) is in a triple-zeta basis, with MP2's correction to quadruple zeta. A member may never have been made. The check that follows covers only the members that are marked as within it. On 36 measured main-group bond enthalpies (nearly all to H, halogens or alkyls, and none of them to Ga or In), ωB97M-V is off by a mean of 10 kJ/mol (3.1%), and passes the marks that were set beforehand."], "members": [{"member": "TeHCl (X = H)", "note": "It's within the check. TeCl has a degenerate ground state, whose spin–orbit lowering (about 22 kJ/mol to first order) is treated only roughly, and may be missed in part or wholly. Every method shares that error.", "ωB97M-V": 250.9, "PBE0-D3(BJ)": 247.0, "r²SCAN-D4": 248.2, "ωB97M(2)": 255.8, "CCSD(T)": 256.8}, {"member": "TeMeCl (X = Me)", "note": "It's within the check. TeCl has a degenerate ground state, whose spin–orbit lowering (about 22 kJ/mol to first order) is treated only roughly, and may be missed in part or wholly. Every method shares that error.", "ωB97M-V": 218.1, "PBE0-D3(BJ)": 218.5, "r²SCAN-D4": 201.6, "ωB97M(2)": 226.2, "CCSD(T)": 220.9}, {"member": "TeEtCl (X = Et)", "note": "It's within the check. TeCl has a degenerate ground state, whose spin–orbit lowering (about 22 kJ/mol to first order) is treated only roughly, and may be missed in part or wholly. Every method shares that error.", "ωB97M-V": 211.0, "PBE0-D3(BJ)": 210.2, "r²SCAN-D4": 193.6, "ωB97M(2)": 222.0, "CCSD(T)": 218.9}, {"member": "Te(nPr)Cl (X = nPr, propyl)", "note": "It's within the check. TeCl has a degenerate ground state, whose spin–orbit lowering (about 22 kJ/mol to first order) is treated only roughly, and may be missed in part or wholly. Every method shares that error.", "ωB97M-V": 213.8, "PBE0-D3(BJ)": 213.5, "r²SCAN-D4": 196.2, "ωB97M(2)": 224.7, "CCSD(T)": 221.9}, {"member": "Te(iPr)Cl (X = iPr, isopropyl)", "note": "It's within the check. TeCl has a degenerate ground state, whose spin–orbit lowering (about 22 kJ/mol to first order) is treated only roughly, and may be missed in part or wholly. Every method shares that error.", "ωB97M-V": 202.5, "PBE0-D3(BJ)": 200.0, "r²SCAN-D4": 184.0, "ωB97M(2)": 216.2, "CCSD(T)": 214.9}, {"member": "Te(iBu)Cl (X = iBu, isobutyl)", "note": "It's within the check. TeCl has a degenerate ground state, whose spin–orbit lowering (about 22 kJ/mol to first order) is treated only roughly, and may be missed in part or wholly. Every method shares that error.", "ωB97M-V": 216.3, "PBE0-D3(BJ)": 215.7, "r²SCAN-D4": 198.4, "ωB97M(2)": 227.4, "CCSD(T)": 224.5}, {"member": "Te(tBu)Cl (X = tBu, tert-butyl)", "note": "It's within the check. TeCl has a degenerate ground state, whose spin–orbit lowering (about 22 kJ/mol to first order) is treated only roughly, and may be missed in part or wholly. Every method shares that error.", "ωB97M-V": 199.1, "PBE0-D3(BJ)": 193.1, "r²SCAN-D4": 177.7, "ωB97M(2)": 214.5, "CCSD(T)": 214.1}, {"member": "Te(CF3)Cl (X = CF3, trifluoromethyl)", "note": "It's within the check. TeCl has a degenerate ground state, whose spin–orbit lowering (about 22 kJ/mol to first order) is treated only roughly, and may be missed in part or wholly. Every method shares that error.", "ωB97M-V": 201.7, "PBE0-D3(BJ)": 190.6, "r²SCAN-D4": 185.9, "ωB97M(2)": 204.8, "CCSD(T)": 201.8}, {"member": "Te(vinyl)Cl (X = vinyl, vinyl)", "note": "TeCl has a degenerate ground state, whose spin–orbit lowering (about 22 kJ/mol to first order) is treated only roughly, and may be missed in part or wholly. Every method shares that error.", "ωB97M-V": 251.3, "PBE0-D3(BJ)": 253.8, "r²SCAN-D4": 239.6, "ωB97M(2)": 261.8, "CCSD(T)": 257.6}, {"member": "TePhCl (X = Ph)", "note": "TeCl has a degenerate ground state, whose spin–orbit lowering (about 22 kJ/mol to first order) is treated only roughly, and may be missed in part or wholly. Every method shares that error.", "ωB97M-V": 260.8, "PBE0-D3(BJ)": 259.1, "r²SCAN-D4": 241.3, "ωB97M(2)": 273.0, "CCSD(T)": 267.4}, {"member": "Te(SiH3)Cl (X = SiH3, silyl)", "note": "It's within the check. TeCl has a degenerate ground state, whose spin–orbit lowering (about 22 kJ/mol to first order) is treated only roughly, and may be missed in part or wholly. Every method shares that error.", "ωB97M-V": 245.1, "PBE0-D3(BJ)": 243.4, "r²SCAN-D4": 232.1, "ωB97M(2)": 251.0, "CCSD(T)": 246.0}, {"member": "Te(SiMe3)Cl (X = SiMe3, trimethylsilyl)", "note": "It's within the check. TeCl has a degenerate ground state, whose spin–orbit lowering (about 22 kJ/mol to first order) is treated only roughly, and may be missed in part or wholly. Every method shares that error.", "ωB97M-V": 278.3, "PBE0-D3(BJ)": 271.6, "r²SCAN-D4": 260.1, "ωB97M(2)": 283.4, "CCSD(T)": 278.8}, {"member": "TeFCl (X = F)", "note": "It's within the check. TeCl has a degenerate ground state, whose spin–orbit lowering (about 22 kJ/mol to first order) is treated only roughly, and may be missed in part or wholly. Every method shares that error.", "ωB97M-V": 341.3, "PBE0-D3(BJ)": 334.3, "r²SCAN-D4": 344.1, "ωB97M(2)": 343.4, "CCSD(T)": 336.4}, {"member": "TeCl2 (X = Cl)", "note": "It's within the check. TeCl has a degenerate ground state, whose spin–orbit lowering (about 22 kJ/mol to first order) is treated only roughly, and may be missed in part or wholly. Every method shares that error.", "ωB97M-V": 246.8, "PBE0-D3(BJ)": 252.2, "r²SCAN-D4": 251.8, "ωB97M(2)": 247.4, "CCSD(T)": 240.7}, {"member": "TeClBr (X = Br)", "note": "It's within the check. TeCl has a degenerate ground state, whose spin–orbit lowering (about 22 kJ/mol to first order) is treated only roughly, and may be missed in part or wholly. Every method shares that error.", "ωB97M-V": 190.7, "PBE0-D3(BJ)": 207.6, "r²SCAN-D4": 207.4, "ωB97M(2)": 202.7, "CCSD(T)": 198.3}, {"member": "TeClI (X = I)", "note": "It's within the check. TeCl has a degenerate ground state, whose spin–orbit lowering (about 22 kJ/mol to first order) is treated only roughly, and may be missed in part or wholly. Every method shares that error.", "ωB97M-V": 140.3, "PBE0-D3(BJ)": 161.7, "r²SCAN-D4": 157.0, "ωB97M(2)": 156.0, "CCSD(T)": 152.7}, {"member": "TeCl(NCO) (X = NCO, isocyanato)", "note": "TeCl has a degenerate ground state, whose spin–orbit lowering (about 22 kJ/mol to first order) is treated only roughly, and may be missed in part or wholly. Every method shares that error.", "ωB97M-V": 237.1, "PBE0-D3(BJ)": 242.8, "r²SCAN-D4": 233.8, "ωB97M(2)": 248.4, "CCSD(T)": 240.0}, {"member": "TeCl(NH2) (X = NH2, amido)", "note": "TeCl has a degenerate ground state, whose spin–orbit lowering (about 22 kJ/mol to first order) is treated only roughly, and may be missed in part or wholly. Every method shares that error.", "ωB97M-V": 232.1, "PBE0-D3(BJ)": 231.9, "r²SCAN-D4": 222.7, "ωB97M(2)": 240.5, "CCSD(T)": 231.5}, {"member": "TeCl(NHMe) (X = NHMe, methylamido)", "note": "TeCl has a degenerate ground state, whose spin–orbit lowering (about 22 kJ/mol to first order) is treated only roughly, and may be missed in part or wholly. Every method shares that error.", "ωB97M-V": 210.5, "PBE0-D3(BJ)": 210.1, "r²SCAN-D4": 200.0, "ωB97M(2)": 222.9, "CCSD(T)": 217.0}, {"member": "TeCl(NHtBu) (X = NHtBu, tert-butylamido)", "note": "TeCl has a degenerate ground state, whose spin–orbit lowering (about 22 kJ/mol to first order) is treated only roughly, and may be missed in part or wholly. Every method shares that error.", "ωB97M-V": 216.5, "PBE0-D3(BJ)": 216.9, "r²SCAN-D4": 206.2, "ωB97M(2)": 229.6, "CCSD(T)": 224.1}, {"member": "TeCl(NMe2) (X = NMe2, dimethylamido)", "note": "TeCl has a degenerate ground state, whose spin–orbit lowering (about 22 kJ/mol to first order) is treated only roughly, and may be missed in part or wholly. Every method shares that error.", "ωB97M-V": 188.4, "PBE0-D3(BJ)": 187.6, "r²SCAN-D4": 176.9, "ωB97M(2)": 204.2, "CCSD(T)": 200.2}, {"member": "TeCl(NEtMe) (X = NEtMe, ethylmethylamido)", "note": "TeCl has a degenerate ground state, whose spin–orbit lowering (about 22 kJ/mol to first order) is treated only roughly, and may be missed in part or wholly. Every method shares that error.", "ωB97M-V": 186.8, "PBE0-D3(BJ)": 186.7, "r²SCAN-D4": 175.4, "ωB97M(2)": 202.9, "CCSD(T)": 199.7}, {"member": "TeCl(NEt2) (X = NEt2, diethylamido)", "note": "TeCl has a degenerate ground state, whose spin–orbit lowering (about 22 kJ/mol to first order) is treated only roughly, and may be missed in part or wholly. Every method shares that error.", "ωB97M-V": 185.3, "PBE0-D3(BJ)": 185.8, "r²SCAN-D4": 174.0, "ωB97M(2)": 201.8, "CCSD(T)": 199.2}, {"member": "TeCl(NiPr2) (X = NiPr2, diisopropylamido)", "note": "TeCl has a degenerate ground state, whose spin–orbit lowering (about 22 kJ/mol to first order) is treated only roughly, and may be missed in part or wholly. Every method shares that error.", "ωB97M-V": 189.7, "PBE0-D3(BJ)": 189.7, "r²SCAN-D4": 176.5, "ωB97M(2)": 204.8, "CCSD(T)": 200.7}, {"member": "TeCl(hmds) (X = hmds, bis(trimethylsilyl)amido)", "note": "TeCl has a degenerate ground state, whose spin–orbit lowering (about 22 kJ/mol to first order) is treated only roughly, and may be missed in part or wholly. Every method shares that error.", "ωB97M-V": 253.2, "PBE0-D3(BJ)": 252.1, "r²SCAN-D4": 235.0, "ωB97M(2)": 267.9, "CCSD(T)": 264.3}, {"member": "TeCl(OH) (X = OH, hydroxo)", "note": "TeCl has a degenerate ground state, whose spin–orbit lowering (about 22 kJ/mol to first order) is treated only roughly, and may be missed in part or wholly. Every method shares that error.", "ωB97M-V": 262.1, "PBE0-D3(BJ)": 259.2, "r²SCAN-D4": 260.5, "ωB97M(2)": 271.3, "CCSD(T)": 264.1}, {"member": "TeCl(OMe) (X = OMe, methoxo)", "note": "TeCl has a degenerate ground state, whose spin–orbit lowering (about 22 kJ/mol to first order) is treated only roughly, and may be missed in part or wholly. Every method shares that error.", "ωB97M-V": 209.8, "PBE0-D3(BJ)": 203.5, "r²SCAN-D4": 201.5, "ωB97M(2)": 224.5, "CCSD(T)": 222.4}, {"member": "TeCl(OEt) (X = OEt, ethoxo)", "note": "TeCl has a degenerate ground state, whose spin–orbit lowering (about 22 kJ/mol to first order) is treated only roughly, and may be missed in part or wholly. Every method shares that error.", "ωB97M-V": 211.6, "PBE0-D3(BJ)": 205.3, "r²SCAN-D4": 203.3, "ωB97M(2)": 227.8, "CCSD(T)": 226.4}, {"member": "TeCl(OiPr) (X = OiPr, isopropoxo)", "note": "TeCl has a degenerate ground state, whose spin–orbit lowering (about 22 kJ/mol to first order) is treated only roughly, and may be missed in part or wholly. Every method shares that error.", "ωB97M-V": 220.7, "PBE0-D3(BJ)": 215.1, "r²SCAN-D4": 212.4, "ωB97M(2)": 235.9, "CCSD(T)": 233.5}, {"member": "TeCl(OtBu) (X = OtBu, tert-butoxo)", "note": "TeCl has a degenerate ground state, whose spin–orbit lowering (about 22 kJ/mol to first order) is treated only roughly, and may be missed in part or wholly. Every method shares that error.", "ωB97M-V": 220.9, "PBE0-D3(BJ)": 215.6, "r²SCAN-D4": 212.6, "ωB97M(2)": 235.8, "CCSD(T)": 233.7}, {"member": "TeCl(OSiMe3) (X = OSiMe3, trimethylsiloxo)", "note": "TeCl has a degenerate ground state, whose spin–orbit lowering (about 22 kJ/mol to first order) is treated only roughly, and may be missed in part or wholly. Every method shares that error.", "ωB97M-V": 272.8, "PBE0-D3(BJ)": 267.2, "r²SCAN-D4": 261.1, "ωB97M(2)": 285.9, "CCSD(T)": 283.3}, {"member": "TeCl(SH) (X = SH, sulfanyl)", "note": "TeCl has a degenerate ground state, whose spin–orbit lowering (about 22 kJ/mol to first order) is treated only roughly, and may be missed in part or wholly. Every method shares that error.", "ωB97M-V": 215.9, "PBE0-D3(BJ)": 225.3, "r²SCAN-D4": 221.0, "ωB97M(2)": 221.3, "CCSD(T)": 215.0}, {"member": "TeCl(SMe) (X = SMe, methanethiolato)", "note": "TeCl has a degenerate ground state, whose spin–orbit lowering (about 22 kJ/mol to first order) is treated only roughly, and may be missed in part or wholly. Every method shares that error.", "ωB97M-V": 208.9, "PBE0-D3(BJ)": 218.4, "r²SCAN-D4": 214.8, "ωB97M(2)": 217.3, "CCSD(T)": 212.8}], "agreement": {"margin": 4.0, "all methods": {"on_each_member's_sign": {"agree": 33, "disagree": 0}, "on_each_pair's_order": {"agree": 409, "disagree": 45, "too_close_to_tell": 74}}, "PBE0-D3(BJ) against ωB97M-V": {"on_each_member's_sign": {"agree": 33, "disagree": 0}, "on_each_pair's_order": {"agree": 454, "disagree": 8, "too_close_to_tell": 66}, "mean_difference": -0.145, "mean_absolute_difference_as_percent_of_the_mean_size": 2.0, "mean_absolute_difference_in_changes_between_members_as_percent_of_their_mean_size": 17.9}, "r²SCAN-D4 against ωB97M-V": {"on_each_member's_sign": {"agree": 33, "disagree": 0}, "on_each_pair's_order": {"agree": 442, "disagree": 21, "too_close_to_tell": 65}, "mean_difference": -8.59, "mean_absolute_difference_as_percent_of_the_mean_size": 5.3, "mean_absolute_difference_in_changes_between_members_as_percent_of_their_mean_size": 27.7}, "ωB97M(2) against ωB97M-V": {"on_each_member's_sign": {"agree": 33, "disagree": 0}, "on_each_pair's_order": {"agree": 461, "disagree": 1, "too_close_to_tell": 66}, "mean_difference": 11.0, "mean_absolute_difference_as_percent_of_the_mean_size": 4.9, "mean_absolute_difference_in_changes_between_members_as_percent_of_their_mean_size": 13.2}, "CCSD(T) against ωB97M-V": {"on_each_member's_sign": {"agree": 33, "disagree": 0}, "on_each_pair's_order": {"agree": 452, "disagree": 4, "too_close_to_tell": 72}, "mean_difference": 6.95, "mean_absolute_difference_as_percent_of_the_mean_size": 3.4, "mean_absolute_difference_in_changes_between_members_as_percent_of_their_mean_size": 17.1}}}, {"quantity": "the length of the bond that breaks, in Å", "methods_and_checks": ["Relaxed in PBE0-D3(BJ), in the DFT code. On 33 measured gas-phase bond lengths, PBE0-D3(BJ) is off by a mean of 0.009 Å (0.5%), and passes the marks that were set beforehand."], "members": [{"member": "TeHCl (X = H)", "PBE0-D3(BJ)": 1.661}, {"member": "TeMeCl (X = Me)", "PBE0-D3(BJ)": 2.126}, {"member": "TeEtCl (X = Et)", "PBE0-D3(BJ)": 2.14}, {"member": "Te(nPr)Cl (X = nPr, propyl)", "PBE0-D3(BJ)": 2.143}, {"member": "Te(iPr)Cl (X = iPr, isopropyl)", "PBE0-D3(BJ)": 2.159}, {"member": "Te(iBu)Cl (X = iBu, isobutyl)", "PBE0-D3(BJ)": 2.139}, {"member": "Te(tBu)Cl (X = tBu, tert-butyl)", "PBE0-D3(BJ)": 2.18}, {"member": "Te(CF3)Cl (X = CF3, trifluoromethyl)", "PBE0-D3(BJ)": 2.179}, {"member": "Te(vinyl)Cl (X = vinyl, vinyl)", "PBE0-D3(BJ)": 2.083}, {"member": "TePhCl (X = Ph)", "PBE0-D3(BJ)": 2.098}, {"member": "Te(SiH3)Cl (X = SiH3, silyl)", "PBE0-D3(BJ)": 2.498}, {"member": "Te(SiMe3)Cl (X = SiMe3, trimethylsilyl)", "PBE0-D3(BJ)": 2.529}, {"member": "TeFCl (X = F)", "PBE0-D3(BJ)": 1.899}, {"member": "TeCl2 (X = Cl)", "PBE0-D3(BJ)": 2.319}, {"member": "TeClBr (X = Br)", "PBE0-D3(BJ)": 2.47}, {"member": "TeClI (X = I)", "PBE0-D3(BJ)": 2.67}, {"member": "TeCl(NCO) (X = NCO, isocyanato)", "PBE0-D3(BJ)": 1.999}, {"member": "TeCl(NH2) (X = NH2, amido)", "PBE0-D3(BJ)": 1.97}, {"member": "TeCl(NHMe) (X = NHMe, methylamido)", "PBE0-D3(BJ)": 1.963}, {"member": "TeCl(NHtBu) (X = NHtBu, tert-butylamido)", "PBE0-D3(BJ)": 1.961}, {"member": "TeCl(NMe2) (X = NMe2, dimethylamido)", "PBE0-D3(BJ)": 1.965}, {"member": "TeCl(NEtMe) (X = NEtMe, ethylmethylamido)", "PBE0-D3(BJ)": 1.961}, {"member": "TeCl(NEt2) (X = NEt2, diethylamido)", "PBE0-D3(BJ)": 1.965}, {"member": "TeCl(NiPr2) (X = NiPr2, diisopropylamido)", "PBE0-D3(BJ)": 1.955}, {"member": "TeCl(hmds) (X = hmds, bis(trimethylsilyl)amido)", "PBE0-D3(BJ)": 1.989}, {"member": "TeCl(OH) (X = OH, hydroxo)", "PBE0-D3(BJ)": 1.942}, {"member": "TeCl(OMe) (X = OMe, methoxo)", "PBE0-D3(BJ)": 1.933}, {"member": "TeCl(OEt) (X = OEt, ethoxo)", "PBE0-D3(BJ)": 1.931}, {"member": "TeCl(OiPr) (X = OiPr, isopropoxo)", "PBE0-D3(BJ)": 1.93}, {"member": "TeCl(OtBu) (X = OtBu, tert-butoxo)", "PBE0-D3(BJ)": 1.932}, {"member": "TeCl(OSiMe3) (X = OSiMe3, trimethylsiloxo)", "PBE0-D3(BJ)": 1.927}, {"member": "TeCl(SH) (X = SH, sulfanyl)", "PBE0-D3(BJ)": 2.345}, {"member": "TeCl(SMe) (X = SMe, methanethiolato)", "PBE0-D3(BJ)": 2.326}]}]}